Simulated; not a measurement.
{"material": "amorphous Ca₃₁Al₂₈Si₂₂Ge₁₉ oxide", "family": "silicate glasses and oxynitrides", "design": {"base": "Si", "second": "Ca", "second_percent": 31, "third": "Ge", "third_percent": 19, "fourth": "Al", "fourth_percent": 28, "nitrogen": 0}, "nominal_atomic_percent": {"Al": 10.98, "Ca": 12.16, "Ge": 7.45, "O": 60.78, "Si": 8.63}, "method": "One cell of this glass, which learned potentials quenched from the melt and DFT then relaxed. One cell's values scatter about the glass's. Springs kept the hot anions from pairing. So fast a quench leaves more disorder than a real glass has, and the composition may really crystallise or unmix. VASP then calculated the cells in r²SCAN+rVV10 at one k-point, without spin. A cell counts as relaxed if no force is over 0.15 eV/Å. A learned potential proposes how the ions follow a strain or a field, and directions in which it slides are pinned. That can leave one cell's modulus a fifth too high. The moduli are Voigt's averages, an upper bound. Neighbours are counted within 1.32 times the cation's usual distance to its three nearest anions, and their means are over the cations. The mean bond length averages each kind of bond's median. The formation energy is from the elements' crystals and molecules, whose runs had their own cutoff and k-meshes, with no correction. The electrons' responses are plain r²SCAN's. The spectrum is of independent electrons on a finer mesh, with the empty bands raised by HSE06's shift. Tauc's line is fitted where α is 30,000 to 200,000 per cm, and no gap is given where it ends well below the cells' lowest transitions. The index is at 633 nm, from ε∞ in a finite field, with that spectrum's dispersion.", "check_against_measurements": {"summary": "Against measurements on dense films and bulk glasses of oxides and oxynitrides, this method's mean error, and its root-mean-square error in a change, were: density 1% low and 5% (45 cases); Young's modulus 18% low and 21% (29 cases); index 1% high and 3% (34 cases); dielectric constant κ 3% low and 37% (76 cases); Tauc gap 13% low and 23% (31 cases, and 1 with no value). Over amorphous materials of all sorts, they were 1% high and 2% for 50 bond lengths, and 1% high and 13% for 53 coordination numbers. No formation energy or thermal conductivity was compared.", "properties": {"density": {"bar": "met", "least_change_taken_as_resolved": "12%"}, "Young's modulus": {"bar": "missed, with an error in a change of 21% (23% among films), against a bar of 11% and 64% for predicting no change", "least_change_taken_as_resolved": "26%"}, "refractive index": {"bar": "missed, with an error in a change of 4.1% among films, against a bar of 3.5% and 19% for predicting no change", "least_change_taken_as_resolved": "7%"}, "dielectric constant κ": {"bar": "missed, with an error in a change of 37% (45% among films), against a bar of 15% and 90% for predicting no change", "least_change_taken_as_resolved": "45%"}, "Tauc gap": {"bar": "missed, with an error in a change of 23%, against a bar of 9% and 39% for predicting no change", "least_change_taken_as_resolved": "26%"}, "mean bond length": {"bar": "missed, with an error in a change of 2.7% among films, against a bar of 2% and 22% for predicting no change", "least_change_taken_as_resolved": "4%"}, "mean coordination number": {"bar": "missed, with an error in a change of 13% (15% among films), against a bar of 10% and 69% for predicting no change", "least_change_taken_as_resolved": "17%"}}}, "atoms_in_the_cell": {"Al": 10, "Ca": 12, "Ge": 7, "O": 59, "Si": 9}, "density_g_per_cm3": 2.95, "youngs_modulus_gpa": 66.128, "mean_coordination": 4.553, "mean_bond_length_angstrom": 1.969, "formation_energy_ev_per_atom": -2.897, "static_dielectric_constant": 7.196, "refractive_index": 1.625, "tauc_gap_ev": 5.212, "bulk_modulus_gpa": 54.703, "shear_modulus_gpa": 25.463, "electronic_dielectric_constant": 2.594, "hse06_gap_between_levels_at_gamma_ev": 4.162, "failures": [], "structure_from_the_learned_potential": {"cubic_cell_side_angstrom": 11.155, "positions_angstrom": {"Al": [[9.093, 6.821, 0.975], [8.237, 10.076, 9.587], [4.007, 4.011, 1.36], [10.559, 5.266, 3.096], [8.212, 1.866, 6.583], [9.174, 2.821, 4.261], [5.157, 1.085, 3.67], [3.756, 0.883, 1.506], [6.393, 3.677, 3.495], [3.174, 9.541, 7.389]], "Ca": [[8.082, 6.836, 3.959], [2.478, 10.249, 3.945], [1.581, 2.515, 3.126], [3.678, 6.61, 9.804], [0.488, 8.686, 10.231], [2.923, 6.508, 3.277], [7.898, 10.526, 4.853], [4.488, 2.966, 9.772], [7.701, 1.393, 1.304], [7.527, 4.348, 0.707], [4.116, 3.861, 6.009], [5.59, 9.618, 0.807]], "Ge": [[9.992, 9.281, 7.202], [11.155, 7.929, 4.778], [2.72, 10.981, 9.93], [7.156, 4.767, 6.173], [9.558, 9.631, 2.492], [10.993, 3.097, 10.85], [0.663, 0.234, 0.94]], "O": [[4.457, 8.978, 2.633], [5.919, 7.493, 6.676], [1.533, 8.13, 4.088], [9.082, 5.516, 2.149], [5.56, 0.694, 1.93], [7.939, 2.943, 3.002], [4.165, 4.852, 10.964], [4.217, 8.627, 5.117], [8.128, 6.233, 6.45], [4.595, 10.547, 7.389], [5.942, 1.196, 8.824], [6.921, 0.637, 6.516], [7.67, 6.46, 0.021], [5.546, 10.728, 4.427], [3.506, 2.413, 0.74], [8.859, 8.12, 2.076], [0.877, 0.664, 4.549], [3.471, 1.178, 3.338], [1.986, 10.316, 6.342], [6.669, 5.112, 4.497], [10.744, 10.003, 1.224], [0.786, 4.549, 11.131], [2.874, 1.292, 9.016], [5.432, 7.813, 10.457], [2.972, 4.354, 2.759], [8.351, 2.19, 8.28], [2.521, 9.5, 9.048], [10.641, 3.636, 3.719], [6.743, 2.729, 10.586], [8.439, 10.903, 2.614], [2.801, 3.528, 7.917], [5.676, 4.082, 1.992], [1.883, 7.045, 11.085], [9.789, 9.41, 8.939], [0.718, 5.981, 2.157], [7.552, 7.344, 8.755], [7.694, 8.996, 10.842], [8.122, 0.512, 10.304], [9.325, 3.199, 11.074], [10.531, 10.839, 6.675], [10.063, 9.256, 4.174], [1.141, 1.63, 6.999], [0.556, 2.572, 9.344], [2.088, 11.125, 1.822], [3.927, 6.02, 5.398], [5.912, 4.315, 7.242], [10.342, 6.431, 4.417], [8.391, 8.768, 6.558], [5.551, 2.551, 4.525], [0.256, 1.924, 1.074], [3.442, 7.775, 7.403], [9.098, 1.323, 5.156], [11.082, 8.076, 6.568], [8.365, 3.522, 5.837], [6.979, 10.004, 8.4], [3.938, 10.932, 11.144], [0.997, 10.97, 10.431], [10.538, 6.872, 0.024], [6.76, 8.536, 4.062]], "Si": [[7.385, 1.76, 9.487], [4.37, 7.351, 6.149], [7.441, 7.535, 7.168], [0.753, 6.071, 0.529], [6.995, 7.62, 10.262], [0.823, 0.307, 6.1], [1.788, 2.347, 8.301], [6.037, 11.128, 7.722], [5.307, 9.175, 3.99]]}}, "structure_relaxed_by_dft": {"cubic_cell_side_angstrom": 11.14, "positions_angstrom": {"Al": [[9.088, 6.804, 0.973], [8.231, 10.069, 9.587], [3.998, 4.009, 1.353], [10.554, 5.253, 3.097], [8.194, 1.864, 6.566], [9.176, 2.809, 4.254], [5.15, 1.089, 3.672], [3.755, 0.883, 1.501], [6.393, 3.676, 3.485], [3.158, 9.52, 7.376]], "Ca": [[8.082, 6.831, 3.954], [2.48, 10.241, 3.943], [1.59, 2.525, 3.12], [3.672, 6.605, 9.776], [0.498, 8.677, 10.221], [2.935, 6.515, 3.266], [7.888, 10.506, 4.849], [4.469, 2.965, 9.755], [7.698, 1.393, 1.305], [7.512, 4.343, 0.7], [4.094, 3.841, 5.983], [5.585, 9.608, 0.809]], "Ge": [[9.981, 9.27, 7.2], [0.006, 7.914, 4.781], [2.723, 10.971, 9.908], [7.144, 4.76, 6.159], [9.537, 9.613, 2.491], [10.978, 3.091, 10.844], [0.67, 0.226, 0.948]], "O": [[4.437, 8.97, 2.627], [5.906, 7.475, 6.672], [1.544, 8.126, 4.089], [9.081, 5.497, 2.145], [5.555, 0.698, 1.934], [7.937, 2.937, 2.998], [4.148, 4.849, 10.942], [4.207, 8.612, 5.113], [8.12, 6.223, 6.443], [4.584, 10.52, 7.379], [5.922, 1.193, 8.816], [6.908, 0.633, 6.507], [7.664, 6.446, 0.023], [5.529, 10.714, 4.428], [3.479, 2.413, 0.737], [8.845, 8.098, 2.075], [0.864, 0.66, 4.525], [3.465, 1.192, 3.334], [1.975, 10.313, 6.339], [6.667, 5.115, 4.477], [10.735, 9.978, 1.226], [0.791, 4.54, 11.126], [2.867, 1.294, 8.983], [5.422, 7.803, 10.457], [2.974, 4.364, 2.755], [8.326, 2.196, 8.262], [2.516, 9.478, 9.039], [10.643, 3.623, 3.718], [6.713, 2.736, 10.57], [8.418, 10.89, 2.612], [2.795, 3.54, 7.9], [5.668, 4.064, 1.981], [1.898, 7.041, 11.077], [9.777, 9.395, 8.941], [0.726, 5.983, 2.165], [7.538, 7.327, 8.745], [7.688, 8.984, 10.835], [8.105, 0.521, 10.298], [9.304, 3.176, 11.068], [10.511, 10.838, 6.683], [10.042, 9.237, 4.179], [1.125, 1.649, 6.972], [0.551, 2.569, 9.331], [2.112, 11.081, 1.806], [3.924, 6.003, 5.381], [5.892, 4.301, 7.222], [10.334, 6.412, 4.422], [8.377, 8.759, 6.548], [5.557, 2.554, 4.523], [0.264, 1.921, 1.089], [3.428, 7.755, 7.395], [9.083, 1.311, 5.143], [11.077, 8.063, 6.574], [8.354, 3.515, 5.818], [6.976, 9.991, 8.397], [3.957, 10.931, 11.114], [0.998, 10.965, 10.415], [10.534, 6.861, 0.024], [6.749, 8.519, 4.049]], "Si": [[7.367, 1.766, 9.475], [4.36, 7.333, 6.142], [7.432, 7.524, 7.158], [0.764, 6.066, 0.536], [6.987, 7.608, 10.253], [0.809, 0.316, 6.084], [1.779, 2.355, 8.279], [6.025, 11.108, 7.715], [5.295, 9.163, 3.985]]}}, "run_times": ["melt and quench on the learned potential PET-MAD-S 1.6 (with VASP's single points, to correct its pressure), 6 runs (97 to 102 atoms): 6,548 to 8,408 s each on 4 vCPUs (AMD EPYC).", "r²SCAN+rVV10 relaxation in VASP, 6 runs (97 to 102 atoms): 420 to 1,210 s each on 16 vCPUs (AMD EPYC, Intel Xeon).", "r²SCAN response to a field in VASP, 4 runs (97 to 102 atoms): 1,508 to 2,286 s each on 16 vCPUs (AMD EPYC).", "r²SCAN+rVV10 force constants in VASP, 4 runs (97 to 102 atoms): 1,281 to 1,905 s each on 16 vCPUs (AMD EPYC).", "r²SCAN+rVV10 elastic constants in VASP, 6 runs (97 to 102 atoms): 1,505 to 2,131 s each on 16 vCPUs (AMD EPYC, Intel Xeon).", "HSE06 levels in VASP, 4 runs (97 to 102 atoms): 187 to 340 s each on 16 vCPUs (AMD EPYC).", "r²SCAN optical spectrum in VASP, 4 runs (97 to 102 atoms): 648 to 772 s each on 16 vCPUs (AMD EPYC, Intel Xeon)."]}